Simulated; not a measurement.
{"formula": "Ba3GeO5", "space_group": "P4/ncc", "property": "elastic stiffness", "method": {"name": "r²SCAN, from the stresses under strains of about 1% with the atoms relaxed, at 0 K", "program": "dft", "known_error": "In our tests of r²SCAN on semiconductors and insulators without moments, the bulk modulus was typically 6% from the measured one (167 crystals), and the shear modulus 4%, mostly too high (57)."}, "notes": ["The constants are the independent ones, in Voigt's notation, with x along a and y in the plane of a and b.", "The first three moduli are a polycrystal's, as Hill's means of Reuss's and Voigt's bounds, and they give the sound speeds and the Debye temperature. The hydrostatic bulk modulus is a single crystal's, in the limit of zero pressure. The minimum conductivity is Cahill's estimate of what vibrations alone would carry in the same solid fully disordered, at high temperature, and isn't the crystal's.", "An elastically stable crystal can still have unstable vibrations.", "The remaining notes are on the crystal's structure and ground state.", "The gap in r²SCAN is typically 20 to 30% too narrow, by our tests."], "values": {"bulk_modulus_GPa": 62.4, "shear_modulus_GPa": 37.9, "young_modulus_GPa": 94.6, "poisson_ratio": 0.25, "elastically_stable": true, "elastic_constants_GPa": {"C11": 98.8, "C12": 25.8, "C13": 51.6, "C33": 120, "C44": 50.5, "C66": 33.3}, "density_g_per_cm3": 5.96, "hydrostatic_bulk_modulus_GPa": 60.8, "bulk_modulus_bounds_GPa": [60.8, 63.9], "shear_modulus_bounds_GPa": [36.5, 39.4], "universal_anisotropy_index": 0.45, "bulk_over_shear_modulus": 1.64, "young_moduli_along_x_y_z_GPa": [76.4, 76.4, 77.0], "linear_compressibilities_along_x_y_z_per_TPa": [7.1, 7.1, 2.23], "longitudinal_sound_speed_km_per_s": 4.35, "transverse_sound_speed_km_per_s": 2.52, "mean_sound_speed_km_per_s": 2.8, "debye_temperature_K": 321, "minimum_lattice_thermal_conductivity_W_per_m_K": 0.78}, "measured": ["Measured on Ba3GeO5 (tetragonal): density 5.79 g/cm³."], "structure": {"origin_choice": 2, "cell": {"a": 7.339, "c": 11.675}, "sites": [["Ba", "4c", 0.25, 0.25, -0.0009], ["Ba", "8f", 0.066, 0.934, 0.25], ["Ge", "4b", 0.75, 0.25, 0], ["O", "4c", 0.25, 0.25, 0.2752], ["O", "16g", 0.0985, 0.6356, 0.4074]], "relaxed_in": "r²SCAN", "starting_structure": "a calculated one from the Materials Project"}, "ground_state": {"method": "r²SCAN", "program": "dft", "energy_above_hull_meV_per_atom": 0, "magnetic_order": "none"}, "run_times": {"this_property": ["r²SCAN relaxation in a fixed cell for the elastic constants, 5 runs (36 atoms, 36 k-points): from 14 s (1 step) to 50 s (5 steps) on 16 vCPUs (AMD EPYC), summing to 2.7 min."]}}